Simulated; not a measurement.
{"formula": "K2SO4", "space_group": "Pnma", "property": "relaxed structure and ground state", "method": {"name": "vdW-DF2", "program": "VASP 6.6.1", "in_general": "The crystal is relaxed with density functional theory in VASP, a plane-wave PAW code, using vdW-DF2, a nonlocal van der Waals functional, with spin. DFT starts from a learned potential's guess (PET-MAD or PET-OMat) where that lies near the starting structure, and from the starting structure too where the guess goes far. A few collinear magnetic orders are tried wherever a moment survives, and the relaxation keeps the starting symmetry unless such an order lowers it. All this is at 0 K, for perfectly ordered crystals, without zero-point energy, spin–orbit coupling or a Hubbard U. VASP gives the energies, forces and stresses, and our own optimiser moves the atoms and the cell, with the stress corrected for the finite cutoff."}, "structure": {"cell": {"a": 7.54, "b": 5.862, "c": 10.198}, "sites": [["K", "4c", 0.0075, 0.25, 0.2046], ["K", "4c", 0.3278, 0.25, 0.9136], ["S", "4c", 0.2697, 0.25, 0.5811], ["O", "4c", 0.1964, 0.25, 0.4425], ["O", "4c", 0.4688, 0.25, 0.5791], ["O", "8d", 0.2029, 0.0393, 0.6513]], "relaxed_in": "vdW-DF2", "starting_structure": "a measured one from the Crystallography Open Database", "before_relaxation": {"space_group": "Pnma", "cell": {"a": 7.478, "b": 5.77, "c": 10.071}, "sites": [["K", "4c", 0.0109, 0.25, 0.2045], ["K", "4c", 0.326, 0.25, 0.9106], ["S", "4c", 0.267, 0.25, 0.5801], ["O", "4c", 0.2024, 0.25, 0.4415], ["O", "4c", 0.4632, 0.25, 0.5838], ["O", "8d", 0.1983, 0.0412, 0.6478]]}}, "values": {"volume_Å3_per_atom": 16.1, "density_g_per_cm3": 2.57, "formation_energy_eV_per_atom": -1.953, "band_gap_eV": 5.06, "least_direct_gap_eV": 5.06, "magnetic_order": "none"}, "measured": ["Measured at 296 K: a = 7.478 Å, b = 5.770 Å and c = 10.071 Å (Ojima et al., Acta Crystallographica B, 1995; COD 2101318). The relaxed volume is 3.7% larger. In the measured cell, the relaxed fractional coordinates put every atom within 0.07 Å of its measured place."], "notes_on_the_results": {"notes": ["Relaxed K₂SO₄: space group Pnma, 28 atoms in the primitive cell, 16.10 Å³ per atom, 2.57 g/cm³", "Neighbours: K1 has 9 O at 2.75 to 3.20 Å. K2 has 10 O at 2.71 to 3.16 Å [1 more O at 3.57 Å]. S has 4 O (1 at 1.50, 2 at 1.51 and 1 at 1.52 Å). O1 has 1 S at 1.52 Å and 5 K at 2.78 to 3.14 Å. O2 has 1 S at 1.50 Å and 4 K (1 at 2.71, 1 at 2.91 and 2 at 3.20 Å). O3 has 1 S at 1.51 Å and 5 K at 2.75 to 3.16 Å. The shortest K–S distance is 3.33 Å and K–K 3.83 Å.", "Formation energy: −1.953 eV per atom, from bcc K (space group Im-3m), orthorhombic S₈ (space group Fddd) and O₂ molecules.", "Magnetism: no moments survive from a start with parallel spins.", "Band gap (vdW-DF2): 5.06 eV, direct, at Γ."]}, "run_times": {"this_calculation": ["VASP, vdW-DF2 single point, 2 runs (28 atoms): 83 s (12 k-points, spin-polarised, light settings) and 99 s (48 k-points) on 32 vCPUs.", "The learned potential PET-OMat, finite-difference Hessian to precondition DFT's relaxation (28 atoms): 10 s on 4 vCPUs (Intel Xeon).", "VASP, vdW-DF2 relaxation (28 atoms, 12 k-points, 9 steps): 11 min on 32 vCPUs (Intel Xeon).", "VASP, vdW-DF2 single point with band energies (28 atoms, 24 k-points, bands at 71 k-points): 5.2 min on 32 vCPUs (Intel Xeon).", "Together these used 10 vCPU-hours."]}}